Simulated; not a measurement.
{"formula": "SrZr3N4", "space_group": "P6_3/mmc", "property": "relaxed structure and formation energy", "method": {"name": "r²SCAN", "program": "dft", "known_error": "On compounds other than oxides and halides in our tests, it missed measured formation enthalpies by 0.06 eV per atom and volumes by 1.6% on average. Its competing phases and elements may have used any of our builds. Put on one zero, their energies agreed within 0.13 meV per atom in nine of ten, but about one magnetic run in fifty ended in another state."}, "notes": ["A learned potential took the relaxation's first steps, and DFT finished it. No distortion of lower symmetry was looked for, except any that an order of spins or orbitals brings, so the crystal may be unstable against one.", "The hull is built from a list of measured and predicted phases of these elements, in the same method. Most of those were relaxed by a learned potential and then loosely by DFT, which in a few left the potential's cell as it was.", "In our tests the cohesive energies of 22 transition metals missed by 0.4 eV per atom on average, and a compound carries its elements' errors in proportion.", "The states at the Fermi level are averaged over about 0.1 eV.", "A label such as Zr1 counts that element's sites, in the structure's order.", "The formation energy is relative to fcc Sr (ferromagnetic in r²SCAN, unlike the real metal; the moments lower that metal by about 8 meV per Sr atom), ω-Zr (lower in r²SCAN than its usual form) and N₂ molecules.", "Our list of phases has no other structure of this formula, so none was compared."], "values": {"formation_energy_eV_per_atom": -1.758, "energy_above_hull_meV_per_atom": 7, "cohesive_energy_eV_per_atom": 6.51, "band_gap_eV": 0.0, "states_at_fermi_level_per_eV_per_atom": 0.21, "unenhanced_sommerfeld_coefficient_mJ_per_K2_per_mol_of_atoms": 0.5, "density_g_per_cm3": 6.57, "volume_Å3_per_atom": 13.18, "magnetic_order": "none", "dimensions_of_bonding": 3, "is_polar": false, "nearest_neighbours_Å": {"Zr–N": 2.23, "Sr–N": 2.61}, "neighbours": {"Sr": "6 N at 2.61 Å [SrN₆ trigonal prism]", "Zr1": "6 N at 2.32 Å and 12 Zr (6 at 3.27 and 6 at 3.29 Å) [ZrN₆ octahedron]", "Zr2": "6 N (3 at 2.23 and 3 at 2.32 Å) and 9 Zr (3 at 3.27 and 6 at 3.29 Å) [ZrN₆ octahedron, angles 87 to 95°]", "N1": "3 Zr at 2.23 Å and 3 Sr at 2.61 Å", "N2": "6 Zr at 2.32 Å"}, "shortest_distances_of_other_pairs_Å": {"Sr–Sr": 3.29, "Sr–Zr": 3.51}, "lowest_mixture_of_other_formulas": [{"formula": "SrZr2N3", "space_group": "P-3m1", "share_of_atoms": 0.75, "formation_energy_eV_per_atom": -1.702, "structure_is_from": "our own calculations"}, {"formula": "ZrN", "space_group": "P6_3/mmc", "share_of_atoms": 0.25, "formation_energy_eV_per_atom": -1.953, "structure_is_from": "our own calculations"}], "energy_above_that_mixture_meV_per_atom": 7}, "structure": {"cell": {"a": 3.293, "c": 22.457}, "sites": [["Sr", "2c", "1/3", "2/3", 0.25], ["Zr", "2a", 0, 0, 0], ["Zr", "4f", "1/3", "2/3", 0.6184], ["N", "4e", 0, 0, 0.1702], ["N", "4f", "1/3", "2/3", 0.0589]], "relaxed_in": "r²SCAN", "before_relaxation": {"source": "a calculated one from the Alexandria database", "space_group": "P6_3/mmc", "cell": {"a": 3.317, "c": 22.578}, "sites": [["Sr", "2c", "1/3", "2/3", 0.25], ["Zr", "2a", 0, 0, 0], ["Zr", "4f", "1/3", "2/3", 0.6185], ["N", "4e", 0, 0, 0.1706], ["N", "4f", "1/3", "2/3", 0.0587]]}}, "notes_on_the_results": {"notes": ["Through its 6 N, Sr shares edges with 6 Sr and 6 Zr, and corners with 6 Zr. Through its 6 N, Zr1 shares edges with 12 Zr, and corners with 6 Zr (Zr–N–Zr 180°). Through its 6 N, Zr2 shares edges with 3 Sr and 9 Zr, and corners with 3 Sr and 3 Zr (Zr–N–Zr 180°).", "The ZrN in the mixture lies 16 meV per atom below a measured form, which is in space group Fm-3m (COD 1538058).", "The relaxed crystal is itself among the listed phases, one from Alexandria.", "No lower state came from starting with parallel or opposed spins.", "Its electrons could fill whole bands, but these overlap the next by at least 1.70 eV."]}, "run_times": {"relaxation_and_ground_state": ["The learned potential PET-MAD, first guess at the structure, which DFT may not use (16 atoms): 12 s on 4 vCPUs (Intel Xeon).", "r²SCAN single point, 7 runs (16 atoms): from 10 s (49 k-points, spin-polarised) to 30 s (675 k-points) on 4 vCPUs (AMD EPYC), summing to 2.0 min.", "r²SCAN single point, 3 runs (spin-polarised, light settings): from 8 s (16 atoms, 242 k-points) to 25 s (32 atoms, 108 k-points) on 16 vCPUs (AMD EPYC), summing to 57 s.", "r²SCAN relaxation, 2 runs (16 atoms): 6 s (675 k-points, 4 steps) and 10 s (242 k-points, 5 steps) on 16 vCPUs (AMD EPYC).", "r²SCAN single point with band energies (16 atoms, 288 k-points, bands at 106 k-points): 8 s on 16 vCPUs (AMD EPYC).", "Together these used 30 vCPU-minutes."]}}